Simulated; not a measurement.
{"material": "amorphous Hf₇₆Ti₁₃La₁₁ oxide", "family": "amorphous high-κ oxides", "design": {"base": "Hf", "second": "Ti", "second_percent": 13, "third": "La", "third_percent": 11, "fourth": null, "fourth_percent": 0, "nitrogen": 0}, "nominal_atomic_percent": {"Hf": 25.81, "La": 3.74, "O": 66.04, "Ti": 4.41}, "method": "The learned potential PET-MAD-S 1.6 cooled 6 melts of about 101 atoms (starting temperature 4000 to 4500 K) at 88 to 99 K/ps, with its pressure corrected to DFT's, to 45% of their starting temperature, and then to 300 K in a few ps. r²SCAN+rVV10 then relaxed each glass's atoms and volume at 0 K. Springs kept the hot anions from pairing. So fast a quench leaves more disorder than a real glass has, and the composition may really crystallise or unmix. VASP then calculated the cells in r²SCAN+rVV10 at one k-point, without spin. A learned potential proposes how the ions follow a strain or a field, and directions in which it slides are pinned. That can leave one cell's modulus a fifth too high. The moduli are Voigt's averages, an upper bound. Neighbours are counted within 1.32 times the cation's usual distance to its three nearest anions, and their means are over the cations. The mean bond length averages each kind of bond's median. The formation energy is from the elements' crystals and molecules, with no correction. The electrons' responses are plain r²SCAN's. The spectrum is of independent electrons on a finer mesh, with the empty bands raised by HSE06's shift. Tauc's line is fitted where α is 30,000 to 200,000 per cm, and no gap is given where it ends well below the cells' lowest transitions. The index is at 633 nm, from ε∞ in a finite field, with that spectrum's dispersion.", "check_against_measurements": {"summary": "Against measurements on dense films and bulk glasses of oxides and oxynitrides, this method's mean error, and its root-mean-square error in a change, were: density 1% low and 5% (45 cases); Young's modulus 18% low and 21% (29 cases); index 1% high and 3% (34 cases); dielectric constant κ 3% low and 37% (76 cases); Tauc gap 13% low and 23% (31 cases, and 1 with no value). Over amorphous materials of all sorts, they were 1% high and 2% for 50 bond lengths, and 1% high and 13% for 53 coordination numbers. No formation energy or thermal conductivity was compared.", "properties": {"density": {"bar": "met", "least_change_taken_as_resolved": "12%"}, "Young's modulus": {"bar": "missed, with an error in a change of 21% (23% among films), against a bar of 11% and 64% for predicting no change", "least_change_taken_as_resolved": "26%"}, "refractive index": {"bar": "missed, with an error in a change of 4.1% among films, against a bar of 3.5% and 19% for predicting no change", "least_change_taken_as_resolved": "7%"}, "dielectric constant κ": {"bar": "missed, with an error in a change of 37% (45% among films), against a bar of 15% and 90% for predicting no change", "least_change_taken_as_resolved": "57%"}, "Tauc gap": {"bar": "missed, with an error in a change of 23%, against a bar of 9% and 39% for predicting no change", "least_change_taken_as_resolved": "26%"}, "mean bond length": {"bar": "missed, with an error in a change of 2.7% among films, against a bar of 2% and 22% for predicting no change", "least_change_taken_as_resolved": "4%"}, "mean coordination number": {"bar": "missed, with an error in a change of 13% (15% among films), against a bar of 10% and 69% for predicting no change", "least_change_taken_as_resolved": "17%"}}}, "density_g_per_cm3": {"mean": 8.474, "standard_error": 0.097, "cells": 6}, "youngs_modulus_gpa": {"mean": 139.401, "standard_error": 8.23, "cells": 6}, "refractive_index": {"mean": 2.128, "standard_error": 0.016, "cells": 4}, "static_dielectric_constant": {"mean": 21.112, "standard_error": 0.5, "cells": 4}, "tauc_gap_ev": {"mean": 4.374, "standard_error": 0.113, "cells": 4}, "mean_coordination": {"mean": 6.478, "standard_error": 0.087, "cells": 6}, "mean_bond_length_angstrom": {"mean": 2.145, "standard_error": 0.012, "cells": 6}, "formation_energy_ev_per_atom": {"mean": -3.694, "standard_error": 0.009, "cells": 6}, "neighbours": {"Hf": {"O": {"number": 6.436, "median_distance_angstrom": 2.107}}, "La": {"O": {"number": 8.091, "median_distance_angstrom": 2.55}}, "O": {"Hf": {"number": 2.516, "median_distance_angstrom": 2.107}, "La": {"number": 0.446, "median_distance_angstrom": 2.55}, "Ti": {"number": 0.366, "median_distance_angstrom": 1.915}}, "Ti": {"O": {"number": 5.407, "median_distance_angstrom": 1.915}}}, "spectrum": {"note": "Near and below the gap it includes the defect states that so fast a quench leaves.", "photon_energy_ev": [3.4, 3.9, 4.4, 4.9, 5.4, 5.9, 6.4, 6.9, 7.4], "epsilon_2": [0.0, 0.0, 0.009, 0.188, 0.668, 1.235, 1.831, 2.824, 4.12]}, "notes_on_the_results": {"remarks": ["HSE06's highest filled and lowest empty levels at Γ, which may be a defect's, lie 4.60, 4.24, 4.55, 4.15 eV apart in the cells. It puts the six levels on each side of the gap 1.23 eV further apart, on average, than r²SCAN does.", "Tauc's line is fitted to the cells' mean r²SCAN spectrum of independent electrons, raised by that much, where α is 30,000 to 200,000 cm⁻¹. α first reaches 10,000 cm⁻¹ at 4.70 eV and 100,000 cm⁻¹ at 5.60 eV.", "The cells' own indices are 2.084, 2.143, 2.157, 2.130, and those cells' mean density is 8.554 g/cm³."]}, "run_times": ["melt and quench on the learned potential PET-MAD-S 1.6 (with VASP's single points, to correct its pressure), 6 runs (98 to 103 atoms): 4,919 to 9,970 s each on 4 vCPUs (AMD EPYC, Intel Xeon).", "r²SCAN+rVV10 relaxation in VASP, 6 runs (98 to 103 atoms): 814 to 2,380 s each on 16 vCPUs (AMD EPYC).", "r²SCAN response to a field in VASP, 4 runs (100 to 103 atoms): 2,932 to 3,840 s each on 16 vCPUs (AMD EPYC).", "r²SCAN+rVV10 force constants in VASP, 4 runs (100 to 103 atoms): 713 to 1,452 s each on 16 vCPUs (AMD EPYC, Intel Xeon).", "r²SCAN+rVV10 elastic constants in VASP, 6 runs (98 to 103 atoms): 1,096 to 3,545 s each on 16 vCPUs (AMD EPYC).", "HSE06 levels in VASP, 4 runs (100 to 103 atoms): 343 to 579 s each on 16 vCPUs (AMD EPYC).", "r²SCAN optical spectrum in VASP, 4 runs (100 to 103 atoms): 1,116 to 1,458 s each on 16 vCPUs (AMD EPYC)."]}